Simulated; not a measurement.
{"formula": "CaSc2HfO6", "space_group": "R3", "property": "effective masses", "method": {"name": "r²SCAN without spin–orbit coupling or phonons, as the bare bands' conductivity masses, averaged over each edge's carriers at 300 K", "program": "The DFT code and BoltzTraP2 26.3.1"}, "notes": ["A carrier's mass is the harmonic mean over directions.", "The distance to the next band is the least at one k-point, among the states within 0.1 eV of the edge.", "Coordinates of k are in the reciprocal axes of the conventional cell.", "The remaining notes are on the crystal's structure and ground state.", "The gap in r²SCAN is typically 20 to 30% too narrow, by our tests."], "caution": "Some of these results are doubtful; see the notes after them.", "values": {"electron_mass_mₑ": 4.0, "electron_masses_by_direction_mₑ": {"in the ab plane": 3.3, "along c": 7.1}, "electron_density_of_states_mass_mₑ": 13, "effective_density_of_conduction_states_at_300_K_per_cm3": 1.2e+21, "conduction_bottom_at": "near k = (0.19, 0.36, 0)", "distance_to_the_next_conduction_band_eV": 0.01, "hole_mass_mₑ": 3.4, "hole_masses_by_direction_mₑ": {"in the ab plane": 3.1, "along c": 4.5}, "hole_density_of_states_mass_mₑ": 7.9, "effective_density_of_valence_states_at_300_K_per_cm3": 5.5e+20, "valence_top_at": "zone-boundary point k = (0.5, 0, 0.5)", "distance_to_the_next_valence_band_eV": 0.06}, "structure": {"cell": {"a": 5.46, "c": 14.464}, "sites": [["Ca", "3a", 0, 0, 0], ["Sc", "3a", 0, 0, 0.2195], ["Sc", "3a", 0, 0, 0.7226], ["Hf", "3a", 0, 0, 0.5134], ["O", "9b", 0.02, 0.3501, 0.7888], ["O", "9b", 0.0764, 0.712, 0.2829]], "relaxed_in": "r²SCAN", "starting_structure": "a calculated one from the Alexandria database"}, "ground_state": {"method": "r²SCAN", "program": "dft", "energy_above_hull_meV_per_atom": 49, "magnetic_order": "none"}, "notes_on_the_results": {"on_the_method": {"known_error": "We have no test on bands as narrow as its electrons' and holes', whose masses depend strongly on the functional, and whose real carriers often hop as small polarons."}}, "run_times": {"this_property": ["r²SCAN single point with band energies, 2 runs (10 atoms, 98 k-points): 8 s (bands at 1 k-point) and 13 s (bands at 74 k-points) on 4 vCPUs (AMD EPYC).", "r²SCAN single point with band energies, 4 runs (10 atoms, 98 k-points): from 11 s (bands at 272 k-points) to 18 s (bands at 320 k-points) on 16 vCPUs (AMD EPYC), summing to 56 s.", "BoltzTraP2, band interpolation and Boltzmann transport (10 atoms, 6 bands, 570 irreducible k-points): 11 s on 4 vCPUs (AMD EPYC).", "Together these used 17 vCPU-minutes."]}}